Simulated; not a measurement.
{"formula": "Al2S3", "space_group": "R-3c", "property": "phonon spectrum", "method": {"name": "harmonic phonons by finite displacements in r²SCAN", "program": "The DFT code for the forces and phonopy 4.13 for the interpolation, with our own scripts for the force constants and sums", "known_error": "In our tests of r²SCAN on insulators without moments, the highest optical frequency at Γ, without any longitudinal shift, was typically 1.3% from the measured one (91 crystals) and the entropy at 298 K 1.2% (62), with nine in ten within about 6 and 4%, but one soft polar mode was 30% too low."}, "notes": ["The force constants are from frozen waves at 8 distinct wavevectors, on a superlattice that is at least 17 Å across.", "The LO–TO splitting is from Born charges and ε∞ found by perturbation theory with r²SCAN.", "The optical frequencies at Γ are without the shift of the longitudinal modes.", "The sums over the modes are given whether or not the crystal survives to each temperature, and leave out anharmonicity and thermal expansion.", "An instability between the calculated wavevectors could be missed, as could a weak one to a uniform strain.", "The Debye temperature is that of a Debye spectrum with the same mean frequency, and can lie far from the usual one, which rests on the sound waves.", "The dispersion's lines are in the reciprocal axes of the conventional cell, and run from Γ up to the wave that doubles the primitive cell. A point with * is interpolated, which is least sure for the lowest branches, and can make a real mode imaginary. At ζ = 0 the longitudinal modes have their shift for that direction.", "Wavevectors q are in the reciprocal axes of the conventional cell.", "The remaining notes are on the crystal's structure and ground state.", "A real form can lie above another if it is made at high pressure or temperature. DFT can also misrank two forms, as r²SCAN puts rutile above anatase, and hcp Co above bcc.", "The gap in r²SCAN is typically 20 to 30% too narrow, by our tests."], "caution": "The crystal's structure or ground state is in some doubt; see the notes after the results.", "values": {"has_imaginary_modes": false, "highest_frequency_cm-1": 487, "optical_frequencies_at_gamma_cm-1": [174, 191, 191, 204, 216, 216, 226, 226, 226, 256, 256, 256, 256, 306, 309, 338, 338, 346, 359, 359, 360, 364, 364, 379, 407, 411, 411], "highest_longitudinal_frequency_at_gamma_cm-1": 487, "frequencies_at_zone_boundary_cm-1": {"q = (0, 1/2, 1)": [119, 146, 162, 168, 170, 179, 188, 189, 203, 221, 234, 241, 251, 262, 266, 276, 293, 302, 315, 332, 345, 357, 360, 361, 367, 396, 399, 406, 414, 435], "q = (0, 0, 3/2)": [125, 125, 125, 125, 172, 172, 231, 231, 233, 233, 233, 233, 283, 283, 283, 283, 299, 299, 326, 326, 326, 326, 353, 353, 386, 386, 386, 386, 442, 442], "q = (1/2, 0, 1/2)": [126, 126, 140, 140, 174, 174, 199, 199, 235, 235, 252, 252, 266, 266, 276, 276, 287, 287, 326, 326, 336, 336, 350, 350, 367, 367, 403, 403, 441, 441]}, "dispersion_cm-1": {"(ζ, 0, 0)": {"ζ = 0": [0, 0, 0, 174, 191, 191, 204, 216, 216, 226, 226, 234, 256, 256, 256, 257, 306, 309, 338, 344, 346, 359, 360, 364, 364, 379, 407, 411, 411, 487], "ζ = 3/4": [109, 115, 158, 167, 168, 179, 193, 208, 212, 233, 236, 246, 258, 266, 282, 282, 301, 303, 317, 329, 341, 341, 358, 372, 372, 373, 396, 398, 423, 438], "ζ = 3/2": [119, 146, 162, 168, 170, 179, 188, 189, 203, 221, 234, 241, 251, 262, 266, 276, 293, 302, 315, 332, 345, 357, 360, 361, 367, 396, 399, 406, 414, 435]}, "(ζ, ζ, 0)": {"ζ = 0": [0, 0, 0, 174, 191, 191, 204, 216, 216, 226, 226, 234, 256, 256, 256, 257, 306, 309, 338, 344, 346, 359, 360, 364, 364, 379, 407, 411, 411, 487], "ζ = 1/3*": [131, 135, 146, 150, 157, 181, 187, 196, 215, 237, 242, 244, 258, 266, 281, 288, 290, 307, 309, 319, 334, 346, 354, 363, 373, 374, 386, 414, 425, 455], "ζ = 1/2": [119, 146, 162, 168, 170, 179, 188, 189, 203, 221, 234, 241, 251, 262, 266, 276, 293, 302, 315, 332, 345, 357, 360, 361, 367, 396, 399, 406, 414, 435]}, "(0, 0, ζ)": {"ζ = 0": [0, 0, 0, 174, 191, 191, 204, 216, 216, 226, 226, 250, 256, 256, 256, 256, 306, 338, 338, 346, 359, 359, 360, 364, 364, 379, 407, 411, 411, 448], "ζ = 3/4*": [64, 64, 123, 174, 177, 177, 195, 203, 203, 244, 244, 263, 263, 266, 280, 280, 291, 327, 327, 338, 350, 350, 353, 358, 366, 366, 404, 404, 426, 445], "ζ = 3/2": [125, 125, 125, 125, 172, 172, 231, 231, 233, 233, 233, 233, 283, 283, 283, 283, 299, 299, 326, 326, 326, 326, 353, 353, 386, 386, 386, 386, 442, 442]}}, "density_of_states": {"bin_width_cm-1": 25, "percent_of_modes": [0, 0, 1, 1, 2, 5, 8, 7, 7, 8, 9, 8, 7, 8, 11, 6, 5, 3, 1, 0]}, "mean_frequency_cm-1": 278, "mean_frequency_by_element_cm-1": {"Al": 279, "S": 277}, "debye_temperature_of_the_mean_frequency_K": 534, "widest_gap_cm-1": 0, "zero_point_energy_meV_per_atom": 51.8, "vibrational_free_energy_meV_per_atom": {"50 K": 52, "100 K": 51, "200 K": 42, "298 K": 24, "600 K": -70, "1000 K": -252}, "vibrational_entropy_J_per_K_mol_atoms": {"50 K": 0.6, "100 K": 4.0, "200 K": 13.3, "298 K": 21.2, "600 K": 37.2, "1000 K": 49.6}, "isochoric_heat_capacity_J_per_K_mol_atoms": {"50 K": 2.0, "100 K": 8.7, "200 K": 17.9, "298 K": 21.3, "600 K": 23.9, "1000 K": 24.6}, "isochoric_specific_heat_at_298_K_J_per_g_K": 0.709, "mean_on_site_force_constant_N_per_m": {"Al": 139, "S": 160}, "rms_displacement_along_one_axis_at_298_K_Å": {"Al": 0.081, "S": 0.073}, "rms_displacement_along_one_axis_at_0_K_Å": {"Al": 0.051, "S": 0.047}, "rms_displacement_by_axis_at_298_K_Å": {"Al": {"c": 0.083, "perpendicular to c": 0.079}, "S": {"c": 0.076, "perpendicular to c": 0.072}}}, "measured": ["Measured on Al2S3 (P61): heat capacity 105.1 J/(mol K), or 21.02 J/(K·mol of atoms) (single crystal, 298 K).", "Measured on Al2S3 (P61): heat capacity 105.1 J/(mol K) (single crystal, 298 K).", "Measured on Al2S3 (P61): standard entropy 116.9 J/(mol K) (single crystal, 298 K).", "Measured on Al2S3 (P61): standard entropy 27.9 cal/(mol K) (298 K).", "Measured on Al2S3 (P61): standard entropy 116.9 J/(mol K) (298.15 K, evaluated compilation)."], "structure": {"cell": {"a": 6.04, "c": 16.372}, "sites": [["Al", "12c", 0, 0, 0.1514], ["S", "18e", 0.3066, 0, 0.25]], "relaxed_in": "r²SCAN", "starting_structure": "a calculated one from the Materials Project"}, "ground_state": {"method": "r²SCAN", "program": "dft", "energy_above_hull_meV_per_atom": 38, "magnetic_order": "none"}, "notes_on_the_results": {"notes": ["The zone's boundary is listed only where a wave doubles the cell. The softest mode there has 59% of its kinetic energy on S and 41% on Al.", "The spectrum has no gap wider than 6 cm⁻¹.", "The remaining notes are on the crystal's structure and ground state.", "The crystal lies 38 meV per atom above another structure of this formula, one from the Materials Project in space group I4_1/amd."]}, "run_times": {"this_property": ["r²SCAN single point, 7 runs (10 atoms, 128 k-points): 12 to 26 s each on 4 vCPUs (AMD EPYC), summing to 2.5 min.", "r²SCAN single point, 51 runs: from 10 s (20 atoms, 64 k-points) to 35 s (40 atoms, 32 k-points) on 16 vCPUs (AMD EPYC), summing to 17 min.", "r²SCAN DFPT permittivity and Born charges with their ground state (10 atoms, 4×4×4 k-mesh, further k-points of its own for the field's response): 34 s on 4 vCPUs (AMD EPYC).", "phonopy, phonon spectrum and thermal properties from given force constants (10 atoms): 5 s on 4 vCPUs (AMD EPYC).", "phonopy, phonon density of states from given force constants (10 atoms): 4 s on 4 vCPUs (AMD EPYC).", "phonopy, phonon dispersion from given force constants (10 atoms): 3 s on 4 vCPUs (AMD EPYC).", "Together these used 4.8 vCPU-hours."]}}